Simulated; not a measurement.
{"formula": "Cd2Ge2AsP3", "space_group": "C2", "property": "lattice thermal conductivity", "of": {"temperature_K": 300}, "method": {"name": "the phonons' Boltzmann equation with three-phonon, four-phonon and isotope scattering, and wave-like tunnelling between branches, on forces from r²SCAN", "program": "The DFT code, phono3py 4.13 and FourPhonon 1.3, with our own scripts for the force constants", "known_error": "In our test of r²SCAN near 300 K on 44 crystals that are bonded in three dimensions, it lay typically 13% above single crystals' measured values and 50% above polycrystals', and one in ten was off by a factor of 2."}, "notes": ["As and P are ordered here on sites with like surroundings, over which a real sample may mix them at random. The conductivity is the ordered model's. Scattering by disorder is left out, so the disordered alloy's may be several times lower, above all where it mixes unlike masses.", "The conductivity is a mean over directions, for the perfect lattice as it is at 0 K, whether or not that survives to this temperature.", "The force constants were fitted to the forces in 178 randomly displaced supercells, with Born charges found by perturbation theory with r²SCAN.", "The strongest bonds set the cubic forces' share, which says little of a loosely held atom.", "The carriers' medians are weighted by the heat that each mode carries, and that of the free path needn't be the product of the other two. These medians follow whichever modes still carry the heat, so more scattering can raise them.", "Branches are counted from the lowest at each wavevector.", "The phonons' mesh has 1,430 wavevectors, and a listed mode's share of the heat is that of all its equivalent wavevectors together. The modes nearest Γ also stand for the longer waves that the mesh misses, so their shares, and those of the lowest frequencies, depend on the mesh.", "Tunnelling between branches is in the conductivity, and is left out of the shares of the heat and of the medians.", "The grains' walls are taken to scatter every phonon. The values by axis within one grain have the bulk crystal's tunnelling.", "Wavevectors q are in the reciprocal axes of the conventional cell."], "structure": {"cell": {"a": 12.357, "b": 5.797, "c": 5.834, "beta": 117.71}, "sites": [["Cd", "4c", 0.1293, 0, 0.8706], ["Ge", "4c", 0.1266, 0.4874, 0.3812], ["As", "2a", 0, 0.7151, 0], ["P", "2b", 0, 0.2738, 0.5], ["P", "4c", 0.2495, 0.2395, 0.2846]], "relaxed_in": "r²SCAN", "starting_structure": "a calculated one from the Open Quantum Materials Database"}, "values": {"conductivity_W_per_m_K": 11, "conductivity_by_axis_W_per_m_K": {"a": 10, "b": 9.8, "c": 11}, "isotopically_pure_conductivity_W_per_m_K": 11, "conductivity_in_100_nm_grains_W_per_m_K": 3.6, "conductivity_by_axis_within_one_100_nm_grain_W_per_m_K": {"a": 3.4, "b": 3.7, "c": 3.8}, "frequency_below_which_heat_is_carried_in_100_nm_grains_cm-1": {"50%": 53, "90%": 134}, "percent_of_heat_by_the_lowest_three_branches_in_100_nm_grains": 59, "lattice_thermal_diffusivity_mm2_per_s": 6.5, "isochoric_heat_capacity_MJ_per_m3_K": 1.62, "heat_carriers": {"median_free_path_nm": 310, "median_speed_km_per_s": 2.6, "median_lifetime_ps": 110, "percent_of_heat_capacity_that_carries_half_the_heat": 0.33}, "frequency_below_which_heat_is_carried_cm-1": {"50%": 34, "90%": 78}, "percent_of_heat_by_frequency_cm-1": {"0 to 20": 18, "20 to 40": 46, "40 to 60": 19, "60 to 80": 7, "80 to 100": 2, "100 to 120": 2, "120 to 140": 3, "over 140": 3}, "percent_of_heat_by_branch": {"1": 32, "2": 27, "3": 25, "4": 2, "5": 4, "6": 2, "7 to 24": 8}, "modes_that_carry_the_most_heat": [{"branch": 3, "at": "q = (0, 0, 1/11)", "equivalent_wavevectors": 2, "frequency_cm-1": 29, "speed_km_per_s": 4.9, "lifetime_ps": 250, "percent_of_heat": 3.4}, {"branch": 3, "at": "q = (1/5, 0, 0)", "equivalent_wavevectors": 2, "frequency_cm-1": 27, "speed_km_per_s": 4.2, "lifetime_ps": 300, "percent_of_heat": 3.2}, {"branch": 3, "at": "q = (0, 1/13, 0)", "equivalent_wavevectors": 2, "frequency_cm-1": 21, "speed_km_per_s": 4.7, "lifetime_ps": 310, "percent_of_heat": 3.0}, {"branch": 1, "at": "q = (0, 0, 1/11)", "equivalent_wavevectors": 2, "frequency_cm-1": 14, "speed_km_per_s": 3.0, "lifetime_ps": 500, "percent_of_heat": 2.6}, {"branch": 3, "at": "q = (1/5, 0, −1/11)", "equivalent_wavevectors": 2, "frequency_cm-1": 31, "speed_km_per_s": 4.8, "lifetime_ps": 190, "percent_of_heat": 2.6}, {"branch": 3, "at": "q = (0, 1/13, 1/11)", "equivalent_wavevectors": 4, "frequency_cm-1": 38, "speed_km_per_s": 5.0, "lifetime_ps": 110, "percent_of_heat": 2.5}, {"branch": 3, "at": "q = (1/5, 1/13, 0)", "equivalent_wavevectors": 4, "frequency_cm-1": 37, "speed_km_per_s": 4.6, "lifetime_ps": 120, "percent_of_heat": 2.5}, {"branch": 1, "at": "q = (0, 1/13, 1/11)", "equivalent_wavevectors": 4, "frequency_cm-1": 18, "speed_km_per_s": 2.4, "lifetime_ps": 380, "percent_of_heat": 2.1}], "heat_capacity_weighted_anharmonic_linewidth_percent_of_frequency": 0.84, "cubic_forces_at_classical_thermal_displacements_percent_of_harmonic": 18, "four_phonon_percent_of_heat_carrying_phonons_scattering": 11, "tunnelling_percent_of_conductivity": 1}, "ground_state": {"method": "r²SCAN", "program": "dft", "energy_above_hull_meV_per_atom": 3, "magnetic_order": "none"}, "notes_on_the_results": {"notes": ["The conductivity would be 13% higher without four-phonon scattering, and 1% lower in the relaxation-time approximation.", "Our own correction for the longest sound waves, which phono3py's mesh samples poorly, gives 17% of the conductivity.", "By the fitted force constants, the lowest optical mode at Γ is 59 cm⁻¹, with 72% of its kinetic energy on Cd and 10% on P; and the lowest mode of the waves that double the cell, at the zone-boundary point q = (1, 0, 0), is 48 cm⁻¹, with 75% of its kinetic energy on Cd and 19% on As.", "A separate calculation of its harmonic spectrum, by frozen waves, found no imaginary mode at its own wavevectors.", "The remaining notes are on the crystal's structure and ground state.", "At its size, the gap in r²SCAN is typically 20 to 40% too narrow, by our tests, and can be under half the real one."]}, "run_times": {"this_property": ["Drawing of randomly displaced supercells: 1 s on 4 vCPUs (AMD EPYC).", "r²SCAN single point, 100 runs: from 8 s (40 atoms, 9 k-points) to 21 s (40 atoms, 16 k-points) on 16 vCPUs (AMD EPYC), summing to 21 min.", "r²SCAN single point, 82 runs: from 10 s (24 atoms, 9 k-points) to 30 s (32 atoms, 9 k-points) on 4 vCPUs (AMD EPYC), summing to 31 min.", "r²SCAN DFPT permittivity and Born charges with their ground state (8 atoms, 128 k-points, further k-points of its own for the field's response): 10 min on 4 vCPUs (AMD EPYC).", "phono3py and FourPhonon, phonon Boltzmann transport with three-phonon scattering and randomly sampled four-phonon processes, after a fit of force constants to given forces (8 atoms, 1,430 three-phonon q-points): 5.8 min on 16 vCPUs (Intel Xeon).", "Together these used 9.9 vCPU-hours."]}}